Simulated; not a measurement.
{"subject": "Segregation of Cu in place of Al to the Σ3 (112)[1-10] symmetric tilt boundary of RhAl (CsCl type)", "series": ["Guests in place of Al at the Σ3 (112)[1-10] symmetric tilt boundary of RhAl (CsCl type), in which the guest changes", "Cu in place of Al at the grain boundaries of RhAl (CsCl type), in which the boundary changes"], "method": "Plane-wave PAW r²SCAN, at a cutoff of 450 eV, with no spin–orbit coupling, zero-point energy or entropy. The periodic cell has 192 sites and one guest for every 0.87 nm² of the boundary, 9.9 Å from its images. Its size is fixed, and its second boundary, whose atoms are held, is 14.8 Å away. The learned potential PET-MAD proposed forms at the boundary from 30 starts. r²SCAN relaxed 3 of those forms, mostly the likeliest to be lowest. The perfect crystal, in a cell of 128 sites, was searched likewise. Throughout, the perfect crystal included, the guest replaces one Al atom. It may prefer another sort of site, which isn't compared here. A guest beside a vacancy wasn't tried, and a large one may lie lower there. Relaxations ran to 0.015 eV/Å, looser than the program's default, on 4 k-points with a Gaussian smearing of 0.25 eV. Each energy is a single point on 22 k-points, at a smearing of 0.15 eV, with a search for lower electronic states, extrapolated to no smearing. In those the program solves a few k-points and interpolates to the rest, which isn't its default, and the search's trials take a coarser mesh. The other cells' meshes are about as dense. The other methods are such single points on r²SCAN's lowest structures, scaled to their own volume of RhAl: PBEsol (360 eV, lengths × 0.9977) and RPBE (360 eV, lengths × 1.0142). Neighbours are an element's atoms up to 1.25 times as far as its nearest. A segregation energy is a form's energy less that of the guest's lowest form in the perfect crystal, so a negative one means that the boundary binds it. Whether the guest would dissolve or precipitate isn't tested.", "known_errors": "In our tests on 6 cases in conducting compounds, twice the area moved the lowest segregation energy by 0.03 eV on average (3% of the mean size, and at most 0.05 eV), and the change in the work of separation by 0.02 eV on average (2% of the mean size, and at most 0.03 eV). Harder searches on other potentials found a form over 0.05 eV lower, in the bulk or at the boundary, in 1 of 20 random cases, and on the faces in 1 of 20. The wider cells were of NiAl, RuAl and TiN, the searches were in those, ZrN and TaN, and neither had a silicide or an antisite.", "lab_check": "Too few measurements could be compared to pass or fail our segregation energies in conducting compounds. Against the only one, a loosely measured free energy in NiAl, r²SCAN bound the guest too strongly, by 438% of the measured size.", "clean_boundary": {"method": "r²SCAN", "crystal": "CsCl type", "sigma": 3, "disorientation_deg": 60.0, "energy_J_m2": 0.646, "excess_volume_A": 0.18, "work_of_separation_J_m2": 3.93, "roomiest_hole_radius_A": 1.9, "roomiest_hole_radius_in_the_bulk_A": 1.67, "repeat_in_coincidence_cells": 1, "found_by": "A search of 1,212 trials on interatomic potentials, ranked by the learned PET-MAD, varied the grains' slide, the boundary's number of atoms and its repeat, at the crystal's composition. r²SCAN relaxed the lowest candidates, and this is the lowest of those that ended soundly, or the simplest that ties with it."}, "in_the_perfect_crystal": [{"form": "in place of Al", "r²SCAN": {"site_without_the_guest": {"neighbours": "8 Rh at a mean 2.58 Å and 6 Al at a mean 2.98 Å", "Voronoi_volume_A3": 13.2}, "guest_to_neighbours_A": {"Rh": [2.61, 2.61, 2.61, 2.61, 2.61, 2.61, 2.61, 2.61], "Al": [2.94, 2.94, 2.94, 2.94, 2.94, 2.94]}, "guest_Voronoi_volume_A3": 13.4, "largest_move_of_the_host_A": 0.04, "guest_Bader_charge_e": 0.13}}], "at_the_boundary": [{"form": "in place of Al, 1.3 Å from the plane", "such_places_per_nm2": 9.2, "r²SCAN": {"site_without_the_guest": {"neighbours": "7 Rh at a mean 2.59 Å and 6 Al at a mean 2.93 Å", "Voronoi_volume_A3": 13.7}, "guest_to_neighbours_A": {"Al": [2.45, 2.92, 2.93, 2.94, 2.95, 3.02], "Rh": [2.6, 2.63, 2.63, 2.64, 2.67, 2.67, 2.7]}, "guest_Voronoi_volume_A3": 13.8, "largest_move_of_the_host_A": 0.1, "guest_Bader_charge_e": -0.08, "segregation_energy_eV": -0.08}}, {"form": "in place of Al, 2.5 Å from the plane (the tightest site)", "such_places_per_nm2": 9.2, "r²SCAN": {"site_without_the_guest": {"neighbours": "8 Rh at a mean 2.59 Å and 6 Al at a mean 2.98 Å", "Voronoi_volume_A3": 13.3}, "guest_to_neighbours_A": {"Rh": [2.57, 2.57, 2.59, 2.63, 2.64, 2.64, 2.64, 2.65], "Al": [2.86, 2.86, 2.97, 2.98, 2.98, 2.99]}, "guest_Voronoi_volume_A3": 13.5, "largest_move_of_the_host_A": 0.06, "guest_Bader_charge_e": 0.13, "segregation_energy_eV": 0.27}}, {"form": "in place of Al, on the plane (the roomiest site)", "such_places_per_nm2": 4.6, "r²SCAN": {"site_without_the_guest": {"neighbours": "8 Rh at a mean 2.64 Å and 6 Al at a mean 3.03 Å", "Voronoi_volume_A3": 14.2}, "guest_to_neighbours_A": {"Rh": [2.6, 2.66, 2.68, 2.68, 2.7, 2.7, 2.7, 2.7], "Al": [2.95, 2.95, 2.95, 2.95, 3.03, 3.03]}, "guest_Voronoi_volume_A3": 14.4, "largest_move_of_the_host_A": 0.09, "guest_Bader_charge_e": 0.13, "segregation_energy_eV": 0.48}}], "lowest_form": {"segregation_energy_eV": {"r²SCAN": -0.08, "PBEsol": -0.09, "RPBE": -0.08}, "agreement": "The methods agree on the sign. In r²SCAN, PBEsol and RPBE the boundary binds the guest. They span 0.01 eV, or 11% of the largest."}, "cohesion": {"method": "The cell is parted at the weakest cut that was found for the clean boundary (others may be as weak) by 13 Å of vacuum, with a dipole correction, and relaxed. The change in the work of separation is the guest's energy on the faces less that in its lowest form at the boundary (Rice and Wang's measure), so a positive one strengthens it and a negative one embrittles it. This is ideal brittle parting, with no plasticity, and it matters only as far as the guest gathers there. r²SCAN relaxed 3 of the potential's forms on the faces.", "lab_check": "Too few measurements could be compared to pass or fail our changes to cohesion in conducting compounds. r²SCAN had the right sign for 0 of 2 guests that mechanical tests find to strengthen NiAl's boundaries, or for 2 of 2 with the guest left where the cut finds it. No other compound was checked.", "with_the_guest_in_its_lowest_form_on_or_just_under_either_face": {"form": "in place of Al, in the outermost plane of a face that ends in Al and Rh", "r²SCAN": {"site_without_the_guest": {"neighbours": "5 Rh at a mean 2.55 Å and 3 Al at a mean 2.92 Å"}, "guest_to_neighbours_A": {"Rh": [2.59, 2.59, 2.59, 2.61, 2.68], "Al": [2.85, 2.85, 2.97]}, "largest_move_of_the_host_A": 0.07, "guest_Bader_charge_e": 0.05, "change_in_work_function_eV": 0.03, "segregation_energy_eV": 0.43}, "change_in_work_of_separation_eV_per_guest": {"r²SCAN": 0.51, "PBEsol": 0.56, "RPBE": 0.32}, "at_this_coverage": {"r²SCAN": {"J_m2": 0.09, "percent_of_the_clean_work": 2.4}}, "agreement": "The methods agree on the sign. In r²SCAN, PBEsol and RPBE it raises the work of separation of the boundary. They span 0.24 eV, or 43% of the largest."}, "with_the_guest_left_where_that_cut_finds_it": "the same form"}, "structure": {"about": "The lowest form at the boundary, relaxed in r²SCAN, in Å, from the guest outwards. The boundary is normal to z.", "cell": [[8.425, 5.159, 0.0], [-8.425, 5.159, 0.0], [0.0, 0.0, 29.547]], "atoms": "Cu 0.00 0.00 0.00; Al 0.00 -0.04 2.45; Rh 0.00 -2.59 -0.16; Rh -2.11 0.88 -1.31; Rh 2.11 0.88 -1.31; Rh 0.00 2.63 -0.17; Rh -2.18 -0.92 1.24; Rh 2.18 -0.92 1.24; Rh 0.00 -0.85 -2.57; Al -2.08 1.68 1.18; Al 2.09 1.68 1.18; Al -2.08 -1.68 -1.24; Al 2.08 -1.68 -1.25; Al 0.00 1.71 -2.49; Rh 0.00 2.57 2.56; Rh 0.00 -2.59 2.58; Al -4.21 -0.01 -0.13; Al 4.21 -0.01 -0.13; Al -2.10 -3.46 1.20; Al 2.11 -3.46 1.20; Al 0.00 -3.42 -2.51; Al -2.11 3.46 -1.27; Al 2.11 3.46 -1.27; Al 2.10 0.02 -3.73; Al -2.10 0.02 -3.73; Rh 2.10 0.85 3.71; Rh -2.10 0.85 3.71; Al -2.11 -1.72 3.68; Al 2.11 -1.72 3.68; Al -4.22 -0.02 2.55; Al 4.22 -0.02 2.55; Rh -4.21 -2.57 -0.16; Rh 4.21 -2.57 -0.16; Rh 2.11 -2.56 -3.74; Rh -2.11 -2.56 -3.74; Rh -4.21 -0.84 -2.56; Rh 4.21 -0.84 -2.56; Rh 2.10 2.60 -3.75; Rh -2.10 2.60 -3.75; Rh 0.00 4.32 -2.57; Rh 0.00 -0.85 4.96; Rh 0.00 0.90 -4.96; Al 0.00 5.16 -0.14; Al 4.20 1.73 -2.51; Al -4.20 1.73 -2.51; Al 0.00 1.72 4.92; Al 0.00 -1.69 -4.94; Al -2.10 3.44 3.68; Al 2.10 3.44 3.68; Rh -4.20 2.57 2.58; Rh 4.20 2.57 2.58; Al 0.00 5.13 2.54; Al 0.00 -3.43 4.93; Al 0.00 3.46 -4.96; Rh -6.31 -0.88 1.21; Al 2.10 0.02 6.14; Rh 6.32 -0.88 1.21; Al -2.10 0.02 6.14; Rh -6.31 0.86 -1.30; Rh 6.31 0.86 -1.31; Rh 0.00 -4.27 -4.96; Rh 4.21 0.89 -4.96; Rh -4.21 0.89 -4.96; Rh 2.10 -0.83 -6.17; Rh -2.11 -0.83 -6.17; Rh 4.21 -0.85 4.98; Rh -4.21 -0.85 4.98; Rh 0.00 4.31 4.98; Al 4.21 1.72 4.93; Al -4.21 1.72 4.93; Al 4.21 -1.70 -4.96; Al -4.21 -1.70 -4.96; Al 2.10 1.75 -6.17; Al -2.11 1.75 -6.17; Rh 2.10 -2.57 6.16; Rh -2.11 -2.57 6.16; Rh 2.10 2.59 6.16; Rh -2.11 2.59 6.16; Al 6.32 0.03 -3.73; Al -6.32 0.03 -3.73; Al 2.10 -3.41 -6.17; Al -2.11 -3.41 -6.17; Rh 6.32 0.85 3.72; Rh -6.32 0.85 3.72; Al 0.00 0.04 -7.38; Rh 0.00 0.88 7.38; Al 0.00 -1.70 7.37; Rh 0.00 -2.55 -7.38; Rh 0.00 2.61 -7.39; Al 0.00 3.46 7.38; Al 4.21 0.04 -7.39; Al -4.21 0.04 -7.39; Rh 0.00 -4.27 7.38; Rh 4.21 0.88 7.38; Rh -4.21 0.88 7.38; Al 4.21 -1.70 7.38; Al -4.21 -1.70 7.38; Al 6.32 0.02 6.15; Al -6.32 0.02 6.15; Rh 6.32 -0.83 -6.18; Rh 4.21 -2.55 -7.39; Rh -6.32 -0.83 -6.18; Rh -4.22 -2.55 -7.39; Rh 2.10 -0.83 8.59; Rh -2.11 -0.83 8.59; Rh 2.10 0.90 -8.61; Rh -2.11 0.90 -8.61; Al 0.00 -5.12 -7.39; Al 2.10 1.74 8.59; Al -2.11 1.74 8.59; Al 2.10 -1.68 -8.61; Al -2.11 -1.68 -8.61; Al 2.10 -3.41 8.59; Al -2.11 -3.41 8.59; Al 2.10 3.48 -8.62; Al -2.11 3.48 -8.62; Al 0.00 0.03 9.80; Rh 0.00 -0.82 -9.79; Al 0.00 1.77 -9.84; Rh 0.00 -2.55 9.80; Rh 0.00 2.61 9.80; Al 0.00 -3.39 -9.83; Al 4.21 0.03 9.80; Al -4.21 0.03 9.80; Rh 4.21 -0.82 -9.79; Rh -4.22 -0.82 -9.79; Rh 6.32 -0.83 8.59; Rh -6.32 -0.83 8.59; Rh 0.00 4.34 -9.79; Rh 6.31 0.90 -8.61; Rh -6.32 0.90 -8.61; Al 4.21 1.77 -9.84; Al -4.22 1.77 -9.84; Rh 4.21 -2.55 9.80; Rh -4.22 -2.55 9.80; Al 0.00 -5.13 9.80; Rh 2.10 0.90 11.02; Rh -2.11 0.90 11.02; Al 2.10 0.05 -11.08; Al -2.11 0.05 -11.08; Al 2.10 -1.69 11.03; Al -2.11 -1.69 11.03; Rh 2.10 -2.51 -11.05; Rh -2.11 -2.51 -11.05; Rh 2.10 2.64 -11.05; Rh -2.11 2.64 -11.05; Al 2.10 3.47 11.03; Al -2.11 3.47 11.03; Rh -0.01 0.92 -12.19; Rh 0.00 -0.82 12.20; Al -0.01 -1.64 -12.23; Al 0.00 1.76 12.25; Al 0.00 -3.39 12.25; Al -0.01 3.52 -12.23; Rh 6.31 0.90 11.02; Rh -6.32 0.90 11.02; Al 6.31 0.05 -11.08; Al -6.32 0.05 -11.08; Rh -0.01 -4.24 -12.19; Rh 4.21 0.92 -12.19; Rh -4.22 0.92 -12.19; Rh 4.21 -0.82 12.20; Rh -4.22 -0.82 12.20; Rh 0.00 4.34 12.20; Al 4.21 -1.64 -12.23; Al -4.22 -1.64 -12.23; Al 4.21 1.76 12.25; Al -4.22 1.76 12.25; Al 2.10 0.05 13.50; Al -2.11 0.05 13.50; Rh 2.10 -0.78 -13.57; Rh -2.11 -0.78 -13.57; Al 2.10 1.79 -13.57; Al -2.11 1.79 -13.57; Rh 2.10 -2.52 13.47; Rh -2.11 -2.52 13.47; Rh 2.10 2.64 13.47; Rh -2.11 2.64 13.47; Al 2.10 -3.37 -13.57; Al -2.11 -3.37 -13.57; Rh -0.01 0.92 14.61; Al -0.01 -1.64 14.64; Al 6.31 0.05 13.50; Al -6.32 0.05 13.50; Rh 6.31 -0.78 -13.57; Rh -6.32 -0.78 -13.57; Al -0.01 3.52 14.64; Rh -0.01 -4.24 14.61; Rh 4.21 0.92 14.61; Rh -4.22 0.92 14.61; Al 4.21 -1.64 14.64; Al -4.22 -1.64 14.64"}, "run_times": ["relaxations with the learned potential PET-MAD, which propose the guest's sites, 3 runs (128 to 192 atoms): 47 to 110 s each on 16 vCPUs (AMD EPYC, Intel Xeon).", "r²SCAN relaxation, 7 runs (128 to 192 atoms): 104 to 260 s each on 8 vCPUs (AMD EPYC).", "r²SCAN single point, with a search for lower electronic states, in the DFT code (128 atoms): 32 s on one H100.", "r²SCAN single point, with a search for lower electronic states, in the DFT code, 5 runs (128 to 192 atoms): 186 to 1,726 s each on 16 vCPUs (AMD EPYC, Intel Xeon, Intel Xeon 6975P-C).", "PBEsol stresses of the perfect crystal, for its lattice, in the DFT code (2 atoms): 10 s on 16 vCPUs (AMD EPYC).", "PBEsol single point, with a search for lower electronic states, in the DFT code, 3 runs (128 to 192 atoms): 61 to 1,225 s each on 16 vCPUs (AMD EPYC, Intel Xeon).", "PBEsol single point, with a search for lower electronic states, in the DFT code, 3 runs (128 to 192 atoms): 21 to 28 s each on one H100.", "RPBE stresses of the perfect crystal, for its lattice, in the DFT code (2 atoms): 8 s on 16 vCPUs (AMD EPYC).", "RPBE single point, with a search for lower electronic states, in the DFT code, 3 runs (128 to 192 atoms): 70 to 1,591 s each on 16 vCPUs (AMD EPYC, Intel Xeon).", "RPBE single point, with a search for lower electronic states, in the DFT code, 2 runs (128 to 192 atoms): 17 to 28 s each on one H200.", "r²SCAN single point, with a search for lower electronic states, in the DFT code, 2 runs (192 atoms): 46 to 66 s each on one H200.", "r²SCAN relaxation (192 atoms): 16 s on one H100.", "r²SCAN relaxation, 4 runs (192 atoms): 172 to 445 s each on 16 vCPUs (AMD EPYC, Intel Xeon).", "RPBE single point, with a search for lower electronic states, in the DFT code (192 atoms): 38 s on one H100."]}